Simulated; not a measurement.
{"formula": "TaW7", "space_group": "Im-3m", "property": "a calculation that gave no result", "of": {"calculation": "the Boltzmann equation for a metal", "settings": {"spin-orbit": true, "functional": "PBEsol"}}, "method": {"name": "An attempt at harmonic phonons and their coupling to the electrons by linear response in PBEsol, with spin–orbit coupling, and then at the Boltzmann equation", "program": "dft"}, "structure": {"cell": {"a": 6.361}, "sites": [["Ta", "2a", 0, 0, 0], ["W", "6b", 0, 0.5, 0.5], ["W", "8c", 0.25, 0.25, 0.25]], "relaxed_in": "r²SCAN", "starting_structure": "an ordered model of a disordered alloy, made by putting other elements into a structure from the Materials Project or the Crystallography Open Database and relaxing it with the learned potential PET-OMat"}, "ground_state": {"method": "r²SCAN", "program": "dft", "energy_above_hull_meV_per_atom": 2, "magnetic_order": "none"}, "notes_on_the_results": {"notes": ["It was stopped before it finished."]}, "run_times": {"this_calculation": ["PBEsol single point, 2 runs (8 atoms): 6 s (9×9×9 k-mesh) and 8 s (4×4×4 k-mesh) on 4 vCPUs.", "PBEsol relaxation (8 atoms, 7×7×7 k-mesh, 5 steps): 9 s on 4 vCPUs (Intel Xeon).", "PBEsol+SOC DFPT electron–phonon coupling with its ground state, Boltzmann resistivity and Eliashberg equations, unfinished (8 atoms, 6×6×6 k-mesh, 3×3×3 q-mesh): 20 h on 60 vCPUs (Intel Xeon).", "Together these used 1200 vCPU-hours."]}}